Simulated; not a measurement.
{"formula": "CaMgB14", "space_group": "Imma", "property": "refractive index and optical absorption", "method": {"name": "r²SCAN by independent particles, moved to HSE06's gap, without excitons, local fields, phonons or spin–orbit coupling", "program": "dft", "known_error": "In our tests on 54 crystals with direct gaps over 1.2 eV, it missed the refractive index measured below the gap by 3% on average, while Abbe numbers were about a quarter too high, and absorption near the edge was often only half the measured."}, "notes": ["The onsets share the error of HSE06's gap. In our tests on 150 semiconductors to which it gave 1 to 4 eV, HSE06 missed the measured gap by 0.3 eV on average, and was up to about 1 eV too narrow in ionic ones.", "Coordinates of k are in the reciprocal axes of the conventional cell.", "The remaining notes are on the crystal's structure and ground state.", "The gap in r²SCAN is typically 20 to 30% too narrow, by our tests."], "structure": {"cell": {"a": 5.929, "b": 10.632, "c": 8.256}, "sites": [["Ca", "4e", 0, 0.25, 0.6395], ["Mg", "4c", 0.25, 0.25, 0.25], ["B", "8h", 0, 0.0829, 0.1716], ["B", "8h", 0, 0.1374, 0.3763], ["B", "8h", 0, 0.1654, 0.973], ["B", "16j", 0.158, 0.0599, 0.8392], ["B", "16j", 0.2482, 0.0772, 0.0455]], "relaxed_in": "r²SCAN", "starting_structure": "a calculated one from the Alexandria database"}, "values": {"refractive_index_at_long_wavelengths": 2.93, "electronic_permittivity": 8.56, "refractive_index_at_589_nm": 3.14, "refractive_index_at_589_nm_by_polarisation": {"along a": 3.08, "along b": 3.26, "along c": 3.08}, "birefringence_at_long_wavelengths": 0.143, "birefringence_at_589_nm": 0.183, "abbe_number": null, "onset_of_direct_absorption_at_1_per_μm_eV": 2.73, "onset_above_band_gap_eV": 0.96, "onset_of_direct_absorption_at_10_per_μm_eV": 3.18, "direct_absorption_at_589_nm_per_μm": 0, "efficiency_of_an_ideal_solar_cell_0.5_μm_thick_by_direct_absorption_percent": 8.3}, "ground_state": {"method": "r²SCAN", "program": "dft", "energy_above_hull_meV_per_atom": 22, "magnetic_order": "none"}, "notes_on_the_results": {"notes": ["Every transition is moved up by 0.45 eV, which makes the least direct gap 2.11 eV, as in HSE06. The band gap in HSE06 is 1.77 eV, and without phonons nothing is absorbed between the two.", "The transition across r²SCAN's least direct gap, at a point near k = (0.5, 0, 0.47), is weak: its Kane energy 2|p|²/m is 0.03 eV, as a mean over polarisations (0.08 along a, 0.00 along b and 0.02 along c). The first transition at that point whose mean Kane energy is 1 eV or more lies 1.47 eV higher.", "Direct absorption that is under 1 per μm, but can still matter in a thick piece, begins at the least direct gap of 2.11 eV.", "Some polarisation reaches 1 per μm at 2.56 eV, and at 2.89 eV all of them do, a spread of 0.32 eV. By axis, it is first reached at 2.56 eV along a, 2.72 eV along b and 2.89 eV along c.", "Up to 9 eV, the mean ε₂, smoothed, has a peak of 14 at 6.8 eV.", "The mean index rises by 0.1916 from 656 to 486 nm, for an Abbe number of 11.2, which doesn't count, since the crystal absorbs at or near those wavelengths.", "Sunlight (AM1.5G) offers 20.4 mA/cm² above the band gap of 1.77 eV, of which a film 500 nm thick on a mirror, with no reflection at its front, absorbs 6.2 by direct transitions. With only the radiative loss of a perfect absorber with that gap, a film's efficiency would be 8.3%. With so indirect a gap a real film also absorbs with a phonon's help, as silicon does, and could be far more efficient."]}, "run_times": {"this_property": ["HSE06 single point with band energies (32 atoms, 75 k-points, bands at 8 k-points): 48 s on 16 vCPUs (AMD EPYC).", "r²SCAN single point with independent-particle optics, 2 runs (32 atoms, 72 k-points): 17 s (1 k-point for the optics, 51 empty bands) and 9.1 min (80 empty bands) on 4 vCPUs (AMD EPYC).", "Together these used 50 vCPU-minutes."]}}